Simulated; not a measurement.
{"formula": "CaSnF6", "space_group": "R-3", "property": "point defect", "of": {"defect": "interstitial H"}, "method": {"name": "r²SCAN supercell at one k-point, searched from several starting structures in PBEsol, corrected for its size, and set against HSE06's band edges", "program": "VASP 6.6.1, with our DFT code for the band edges and the permittivity, and pydefect 0.10.1 for the correction", "known_error": "Hydrogen's levels were 0.07 eV from measured ones on average in eight semiconductors, though in wide gaps it came out deep where a shallow state is also seen; formation energies were 0.5 eV off for Schottky and Frenkel pairs, nearly all in halides, and a like calculation of neutral oxygen vacancies was 0.8 eV off."}, "notes": ["Charges from +1 to −1 were calculated, in a supercell of 48 atoms whose images lie 10.0 Å apart. There, at one mean-value k-point, away from Γ, VASP relaxed ten defect structures with PBEsol, and then, with r²SCAN, the best at each charge that the defect held. A relaxation stops, often at its first step in the second functional, once it is predicted to gain under 4 meV more in the first or 8 meV in the second, and that gain is counted. One that runs out of steps may have up to 50 meV left. The size correction (after Kumagai and Oba) uses a static permittivity of 4.6 to 4.9 by axis.", "Only its likeliest places were calculated, so a lower one may have been missed. Only the nearest neighbours are listed, so longer bonds may be left out. HSE06 often makes so wide a gap too narrow, by a few tenths of an eV or, in the widest, by over 2 eV, so levels may lie further from one edge or both than is given, and one just inside the true gap may be missed. The edges' error also passes into the formation energies of charged states, and of those with a shallow or localised carrier.", "The remaining notes are on the crystal's structure and ground state.", "The gap of a halide in r²SCAN is typically 25 to 35% too narrow, by our tests."], "values": {"host_band_gap_eV": 8.15, "stable_charges": [1, -1], "transition_levels": [{"charges": "+1/-1", "above_valence_band_eV": 6.23, "below_conduction_band_eV": 1.92}], "formation_energy_with_fermi_level_at_valence_band_top_eV": {"+1": -3.72, "0": 2.61, "-1": 8.74}, "formation_energy_with_fermi_level_in_mid_gap_eV": 0.35, "growth_for_these_energies": {"favours_the_defect": "most", "chemical_potentials_from_elements_at_0_K_eV": {"H": -0.71}, "in_equilibrium_with": ["H₂ gas at 1000 K and 1 bar"]}, "capture_of_a_carrier": {"charge_before": -1, "captures": "hole", "zero_phonon_line_eV": 6.13, "relaxation_energy_eV": 3.46, "mean_phonon_energy_meV": null, "huang_rhys_factor": null, "classical_barrier_to_nonradiative_capture_eV": null, "emission_peak_if_radiative_eV": 2.67, "emission_width_at_300_K_eV": 1.16}}, "structure": {"cell": {"a": 5.678, "c": 14.707}, "sites": [["Ca", "3a", 0, 0, 0], ["Sn", "3b", 0, 0, 0.5], ["F", "18f", 0.0237, 0.4214, 0.2442]], "relaxed_in": "r²SCAN", "starting_structure": "a calculated one from the Materials Project"}, "ground_state": {"method": "r²SCAN", "program": "our DFT code", "energy_above_hull_meV_per_atom": 0, "magnetic_order": "none"}, "notes_on_the_results": {"notes": ["Aligned by the mean electrostatic potential, HSE06's valence-band top lies 1.12 eV below r²SCAN's, and its conduction-band bottom 0.32 eV above r²SCAN's, whose gap is 6.71 eV with the supercell's settings. These values leave out spin–orbit coupling, which hardly changes the ground state's gap. Unless it is said below, a deep level stays put while those edges move, so its depth changes by that edge's shift.", "The level (+1/−1) takes more than one electron at once (negative U), and there the charge 0 lies 0.10 eV higher.", "At a charge of +1, it has 2 F at 1.13 to 1.18 Å. At a charge of −1, it has 1 Sn at 1.69 Å.", "At a charge of −1 the defect can capture a hole from the valence-band top, which frees 6.13 eV. The atoms then rearrange, by 10.3 amu^½ Å in mass-weighted distance, and give 3.46 eV to phonons, so the emission peaks at 2.67 eV. Of that relaxation, 0.62 eV is the correction for the cell's size, mostly for the ions' polarisation beyond it. The motion and its forces are only those within the cell. An atom moves by 1.5 Å or more, so that distance is too long if a like site lies nearer. By the forces that set off that motion, the phonons' mean energy is 55 meV, and so the Huang–Rhys factor is 62. That makes the band 1.03 eV wide at half its height in the cold, and 1.16 eV at 300 K. The two states' parabolas cross 0.51 eV up, which is the classical barrier to capture without light. Any error in HSE06's gap passes into these energies. This capture is at the level (0/−1), 6.13 eV above the valence-band top and 2.02 eV below the conduction-band bottom. That isn't among the levels above, since the state at a charge of 0 misses being stable by 0.10 eV where it comes nearest. In that state, with one unpaired electron and 54% of the atoms' spin on one Sn, it has 1 F at 1.01 Å, and one F atom has moved 1.0 Å towards it. One pair of parabolas doesn't describe so long a move, so the phonons' energy, the Huang–Rhys factor and the barrier can't be trusted. The hole is taken from its band's edge, though by this method it first traps itself in this crystal, by 1.93 eV, which would lower the zero-phonon line by as much. In our tests in GaN, this method's emission peaks were 0.15 to 0.9 eV too low.", "H₂ is taken as no richer than at 1000 K and 1 bar, and all else is at 0 K. Steam and hydrogen's other gaseous compounds are counted only as solids at 0 K, so in a crystal that hydrogen reduces easily the true formation energy is higher. With the Fermi level less than 3.72 eV above the valence-band top its energy is below zero, so it would form until it had pushed the Fermi level back."]}, "run_times": {"this_property": ["Our DFT code, r²SCAN single point (8 atoms, 4×4×4 k-mesh): 5 s on 4 vCPUs (AMD EPYC).", "Our DFT code, HSE06 single point (8 atoms, 50 k-points): 15 s on 16 vCPUs (AMD EPYC).", "Our DFT code, r²SCAN single point with band energies (8 atoms, 5×5×5 k-mesh, bands at 4 k-points): 6 s on 4 vCPUs (AMD EPYC).", "Our DFT code, r²SCAN DFPT Γ-point phonons, permittivity and Born charges with their ground state (8 atoms, 4×4×4 k-mesh, further k-points of its own for the field's response): 10 s on 16 vCPUs (AMD EPYC).", "pydefect, finite-size charge corrections, 12 runs: 2 to 3 s each on 4 vCPUs (AMD EPYC), summing to 32 s.", "Its runs, timed or not, include those on the perfect crystal, and any on an element, but not those behind its hull of competing phases."]}}